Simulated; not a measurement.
{"formula": "YSnO2N", "space_group": "P6_3cm", "property": "Mössbauer parameters", "of": {"nucleus": "119Sn"}, "method": {"name": "r²SCAN", "program": "dft", "known_error": "In our tests its isomer shifts missed 27 measured ones by 0.12 mm/s on average, and its splittings were typically a quarter off, and too large for tin(II)."}, "notes": ["The parameters are for atoms at rest. Velocities are for the γ ray of 23.87 keV. The splitting has the sign of eQVzz, for the excited level's tabulated quadrupole moment Q of −132 mb (Stone, IAEA, INDC(NDS)-0833, 2021).", "The isomer shift is against CaSnO₃ or SnO₂, from the density at the nucleus by a straight line that is fitted to the measured shifts of 27 sites. How well it ranks similar crystals hasn't been tested.", "Spin–orbit coupling is left out, which can move the gradients at and beside Sn. In our tests it moved some heavy elements' by next to nothing, and Bi's in Bi₂Se₃ by over half.", "The remaining notes are on the crystal's structure and ground state.", "The gap in r²SCAN is typically 20 to 30% too narrow, by our tests."], "values": {"sites": {"Sn": {"isomer_shift_mm_per_s": 0.58, "quadrupole_splitting_mm_per_s": -0.28, "Vzz_1e21_V_per_m2": 3.41, "asymmetry": 0.15, "Vzz_axis": "at 24° to its shortest bond (to O)"}}}, "structure": {"cell": {"a": 6.196, "c": 12.369}, "sites": [["Y", "2a", 0, 0, 0], ["Y", "4b", "1/3", "2/3", 0.0381], ["Sn", "6c", 0.3335, 0, 0.2718], ["O", "6c", 0.3048, 0, 0.102], ["O", "6c", 0.3626, 0, 0.4396], ["N", "2a", 0, 0, 0.2996], ["N", "4b", "1/3", "2/3", 0.2469]], "relaxed_in": "r²SCAN", "starting_structure": "a calculated one from the Open Quantum Materials Database"}, "ground_state": {"method": "r²SCAN", "program": "dft", "energy_above_hull_meV_per_atom": 31, "magnetic_order": "none"}, "notes_on_the_results": {"notes": ["By Löwdin's projections, Sn's valence shell holds 0.91 s and 1.62 p electrons, of which the p orbital along the axis of Vzz holds 0.52 electrons, and the two across it 0.55 each on average. These counts move charge from anions to cations, so they compare only between sites with like neighbours, and to about 0.03 electron. In our tests an imbalance of under 0.2 electron followed the gradient poorly. In a few test crystals an s electron was worth about +3.6 mm/s of shift, and a p electron −0.4."]}, "run_times": {"this_property": ["r²SCAN single point with electric field gradients (30 atoms, 108 k-points): 27 s on 4 vCPUs (AMD EPYC).", "r²SCAN single point (30 atoms, 108 k-points): 40 s on 4 vCPUs (AMD EPYC).", "Together these used 4.5 vCPU-minutes."]}}